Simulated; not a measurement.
{"material": "amorphous SiO₂/largely crystalline HfO₂ with an oxide layer of Po, at 10.9×10¹⁴ cations/cm²", "family": "thinner and thicker dipole layers between amorphous silica and largely crystalline hafnia", "design": {"dopant": "Po", "codopant": null, "share": 50, "cations": 12}, "added_cations_1e14_per_cm2": {"Po": 10.88}, "method": "Learned potentials made this structure. NEP89 quenched the two films, and PET-MAD relaxed them, and then, with every mass set to 25 u, melted the middle of the stack at 5000 K, held it at 3200 K for 4.5 ps, cooled it to 1400 K in 9 ps and then to 100 K, and relaxed it. r²SCAN at 500 eV (PAW, Γ point, dipole correction) then relaxed it for up to 12 steps, towards 0.12 eV/Å. Atoms tagged 0 stayed where the potentials put them, and those tagged 2 moved as one body. The undoped stacks' and crystalline oxides' values were calculated beforehand in the DFT code, with the same PAW files. A threshold shift is the vacuum step of a blank, which is the same stack with a layer of HfO₂, less this stack's. The blank's layer has as many cations as this one. What HSE06 adds to the blank is taken from a blank with eight. No cell was tested for whether bonds still join the silica to the hafnia.", "check_against_measurements": "At this dose the method failed its check. With La, Al and Y, mean shifts from the blank were 0.37 V off, where predicting no shift gives 0.29, though the three came out in the measured order. From the stack with no layer, which wasn't the check's zero, they were 0.20 V off. The measured values were interpolated or scaled from other doses, and the other elements and quantities are unchecked at this one. No measured shift was compared for Po.", "limits": "There is no silicon channel, gate metal or fixed charge, and the layer was put at the interface by hand. The potentials have no explicit long-range electrostatics. PET-MAD's energies favour large dipoles more than r²SCAN's do, so it probably exaggerates differences between layers. The slab's free faces can set its gap. The melt's height is fixed by an assumed volume for each oxide, which the added thickness mostly repeats.", "note": "This is one small glass. Its step scatters from glass to glass by 0.6 to 1.2 V, depending on the layer, so only the mean of many is a prediction. A state's shares are as the DFT code divides it among the atoms, and another division would give other shares.", "zero_of_the_shifts": "The blank only adds HfO₂ to HfO₂, which should shift nothing, yet its vacuum step lies 0.41 ± 0.05 V from that of the stack with no layer, for an unknown cause. So the zero of these shifts is unsure by about that much, and those from the blank were mostly more negative than the measured ones.", "threshold_shift_of_all_cells_V": {"mean": -0.994, "standard_error": 0.062, "cells": 125, "mean_from_the_stack_with_no_layer": -0.578}, "r2SCAN": {"vacuum_step_hafnia_less_silica_eV": -1.852, "slab_gap_eV": 2.963, "highest_filled_state_shares": {"Si": 0.02, "O": 0.84, "Hf": 0.01, "Po": 0.14}, "lowest_empty_state_shares": {"Si": 0.0, "O": 0.51, "Hf": 0.02, "Po": 0.46}, "threshold_shift_V": -0.141, "largest_force_left_eV_per_angstrom": 0.609, "dopants": {"Po": {"effective_coordination_number": 3.95, "oxygen_bond_angstrom": 2.112, "share_of_its_oxygens_on_Si": 0.24, "share_of_its_oxygens_on_Hf": 0.55}}, "Si_O_Si_bridges": 42, "oxygens_on_one_Si": 13, "O_O_bonds": 0}, "structure_from_the_learned_potentials": {"cell_angstrom": [10.5, 10.5, 31.0], "elements": "Si Si Si O O Si O Si O O O O O Si O Si O Si O O O Si O O Si O O O O O Si Si Si O Si Si O Si O O O O Si O Si O O O O O Si Si O O O Si Si O O O Si O O Si O O O O O O O O O O Hf O Hf Hf Hf O O Hf O O O O O O Hf Hf O Hf Hf O O Hf Hf O O Hf Hf Hf O O O Hf O Hf O Hf Hf O O O O O Hf O O Hf O O O O O O O O O O Hf O O O O O Hf O O Hf O O O Hf O O Po O O O Po Po Po O Po Po Po O Po O O O O O Po O O Po O O O O O O Po Po O O O O", "tags": "011111111000010101011101111100100011001111100111110000000001000010010111211122221121122112212122121221212111221211121122111121211211222121222221111111111111111111111111111111111111", "positions_angstrom": [[6.223, 4.49, 6.493], [6.087, 4.54, 9.512], [8.175, 2.564, 10.613], [2.354, 2.646, 10.232], [5.807, 6.744, 14.338], [1.204, 5.643, 10.888], [0.846, 4.934, 9.475], [9.356, 3.146, 18.42], [9.292, 2.86, 20.039], [4.187, 0.811, 5.842], [7.568, 8.087, 5.944], [6.368, 3.982, 8.021], [7.666, 4.291, 5.745], [5.181, 0.16, 14.419], [9.73, 7.758, 7.425], [1.574, 1.723, 11.35], [4.166, 2.169, 8.037], [4.298, 1.484, 11.911], [9.373, 4.705, 7.68], [8.412, 2.452, 12.215], [3.422, 7.354, 12.615], [3.214, 7.767, 11.062], [4.89, 8.663, 6.298], [7.422, 10.098, 17.71], [6.242, 7.993, 13.334], [6.576, 6.004, 9.904], [6.165, 7.365, 11.876], [6.613, 9.187, 10.415], [3.679, 10.112, 8.136], [10.27, 10.38, 7.153], [7.246, 10.262, 9.377], [9.988, 9.17, 8.167], [6.169, 7.696, 6.753], [6.127, 0.39, 8.318], [6.071, 7.603, 10.059], [3.425, 3.783, 10.7], [9.416, 6.224, 5.396], [9.2, 7.764, 5.891], [9.436, 3.168, 9.789], [0.021, 5.689, 11.959], [1.888, 7.025, 10.448], [0.805, 0.556, 10.55], [1.178, 9.467, 10.369], [8.571, 9.499, 8.844], [10.389, 3.931, 8.692], [4.429, 7.565, 10.046], [7.854, 1.038, 10.185], [6.846, 3.465, 10.448], [7.727, 8.514, 13.768], [0.09, 8.735, 11.359], [9.216, 4.729, 6.049], [3.746, 9.859, 6.516], [6.428, 7.874, 8.377], [5.076, 3.48, 5.888], [2.205, 9.547, 5.976], [0.645, 10.102, 5.82], [0.906, 2.618, 6.15], [0.977, 9.071, 8.787], [0.717, 1.18, 5.348], [4.441, 4.465, 9.681], [3.995, 2.358, 6.416], [5.842, 6.102, 6.455], [2.51, 2.918, 6.024], [4.596, 0.791, 8.799], [4.618, 0.937, 10.41], [0.59, 2.769, 7.77], [10.373, 3.712, 5.474], [2.688, 9.304, 10.906], [10.183, 8.895, 5.125], [6.39, 0.474, 15.456], [2.763, 1.11, 12.3], [2.512, 4.848, 11.512], [9.993, 4.695, 24.053], [0.722, 4.195, 14.388], [8.16, 4.604, 20.56], [4.795, 6.04, 22.21], [1.244, 0.56, 24.346], [6.493, 8.468, 25.443], [2.989, 3.222, 25.445], [6.493, 9.942, 24.054], [3.108, 5.706, 20.375], [10.079, 2.039, 21.737], [6.493, 1.97, 23.86], [1.27, 0.997, 22.343], [4.641, 0.795, 22.149], [4.741, 1.925, 25.818], [1.243, 1.93, 25.818], [8.212, 3.32, 22.145], [6.511, 2.144, 21.78], [9.993, 3.224, 25.446], [2.994, 9.945, 24.06], [10.087, 7.115, 21.639], [6.49, 3.22, 25.445], [6.453, 3.394, 20.195], [1.243, 7.178, 25.819], [9.996, 8.473, 25.447], [4.689, 10.054, 20.474], [2.993, 1.972, 23.86], [8.184, 8.538, 21.732], [4.743, 0.558, 24.345], [4.741, 5.807, 24.339], [2.783, 6.228, 16.89], [6.496, 7.218, 23.856], [4.676, 3.316, 22.068], [8.239, 1.925, 25.817], [6.788, 1.577, 17.144], [6.117, 8.539, 19.694], [2.905, 2.065, 21.715], [8.244, 7.175, 25.812], [1.242, 5.812, 24.343], [6.455, 7.378, 21.692], [1.239, 4.372, 25.872], [6.502, 5.906, 20.304], [10.052, 0.684, 14.129], [1.264, 3.281, 21.201], [4.741, 4.366, 25.866], [1.538, 4.577, 19.568], [1.287, 6.173, 22.261], [9.999, 1.974, 23.862], [2.994, 8.471, 25.445], [1.278, 8.534, 21.459], [8.393, 4.478, 18.366], [2.818, 0.536, 20.258], [8.36, 0.769, 22.088], [8.241, 4.368, 25.868], [10.246, 8.632, 14.214], [9.995, 9.945, 24.059], [8.283, 6.065, 22.158], [3.196, 5.743, 15.025], [6.492, 4.692, 24.053], [3.013, 7.3, 21.658], [4.977, 0.744, 18.354], [4.744, 7.173, 25.812], [2.992, 7.222, 23.858], [10.004, 7.224, 23.859], [10.135, 8.752, 17.185], [8.242, 5.807, 24.341], [10.1, 5.512, 20.279], [2.99, 4.694, 24.057], [8.243, 0.557, 24.346], [4.745, 9.615, 25.87], [8.242, 9.617, 25.871], [1.245, 9.62, 25.875], [4.851, 4.653, 20.616], [3.324, 8.534, 19.866], [5.3, 1.062, 13.081], [4.367, 5.547, 13.41], [8.696, 1.818, 17.795], [4.36, 3.109, 11.856], [0.393, 3.577, 18.169], [3.607, 2.286, 17.844], [0.048, 6.06, 14.116], [1.413, 9.554, 19.618], [0.588, 2.585, 12.25], [5.564, 8.343, 17.664], [2.066, 9.812, 15.758], [9.348, 9.66, 12.756], [8.641, 5.306, 14.505], [9.729, 2.731, 13.783], [1.912, 0.347, 17.426], [4.786, 8.571, 21.908], [7.414, 7.651, 16.745], [5.224, 9.153, 13.864], [6.476, 0.59, 20.458], [8.478, 9.326, 16.074], [5.401, 3.094, 17.294], [1.403, 6.573, 18.641], [9.981, 6.776, 17.976], [3.48, 3.08, 19.814], [9.814, 8.088, 19.768], [3.786, 0.413, 15.254], [10.317, 0.404, 20.358], [5.622, 4.142, 14.465], [7.64, 2.932, 15.787], [6.97, 4.813, 15.768], [8.346, 9.999, 20.253], [3.069, 8.319, 16.661], [4.762, 6.497, 17.672], [2.807, 4.489, 17.86], [0.732, 6.388, 16.249]]}, "structure_after_r2SCAN": {"cell_angstrom": [10.5, 10.5, 31.0], "elements": "Si Si Si O O Si O Si O O O O O Si O Si O Si O O O Si O O Si O O O O O Si Si Si O Si Si O Si O O O O Si O Si O O O O O Si Si O O O Si Si O O O Si O O Si O O O O O O O O O O Hf O Hf Hf Hf O O Hf O O O O O O Hf Hf O Hf Hf O O Hf Hf O O Hf Hf Hf O O O Hf O Hf O Hf Hf O O O O O Hf O O Hf O O O O O O O O O O Hf O O O O O Hf O O Hf O O O Hf O O Po O O O Po Po Po O Po Po Po O Po O O O O O Po O O Po O O O O O O Po Po O O O O", "tags": "011111111000010101011101111100100011001111100111110000000001000010010111211122221121122112212122121221212111221211121122111121211211222121222221111111111111111111111111111111111111", "positions_angstrom": [[6.223, 4.49, 6.493], [6.143, 4.536, 9.52], [8.219, 2.529, 10.622], [2.461, 2.599, 10.312], [6.284, 7.071, 14.37], [1.247, 5.581, 10.891], [0.89, 4.914, 9.463], [10.258, 3.577, 18.212], [10.15, 3.308, 19.83], [4.187, 0.811, 5.842], [7.568, 8.087, 5.944], [6.368, 3.982, 8.021], [7.666, 4.291, 5.745], [5.731, 0.497, 14.347], [9.73, 7.758, 7.425], [1.761, 1.67, 11.469], [4.166, 2.169, 8.037], [4.494, 1.536, 11.898], [9.373, 4.705, 7.68], [8.566, 2.301, 12.175], [3.547, 7.361, 12.65], [3.253, 7.736, 11.107], [4.89, 8.663, 6.298], [8.308, 10.541, 17.438], [6.627, 8.269, 13.289], [6.621, 6.006, 9.967], [6.252, 7.448, 11.943], [6.602, 9.186, 10.398], [3.679, 10.112, 8.136], [10.27, 10.38, 7.153], [7.246, 10.265, 9.357], [9.988, 9.17, 8.167], [6.169, 7.696, 6.753], [6.127, 0.39, 8.318], [6.098, 7.61, 10.008], [3.493, 3.789, 10.745], [9.416, 6.224, 5.396], [9.2, 7.764, 5.891], [9.473, 3.165, 9.81], [0.097, 5.53, 12.003], [1.883, 7.024, 10.536], [0.904, 0.491, 10.743], [1.215, 9.391, 10.361], [8.571, 9.499, 8.844], [10.389, 3.931, 8.692], [4.464, 7.493, 10.092], [7.87, 1.02, 10.168], [6.907, 3.469, 10.471], [8.143, 8.838, 13.358], [-0.004, 8.698, 11.211], [9.216, 4.729, 6.049], [3.746, 9.859, 6.516], [6.428, 7.874, 8.377], [5.076, 3.48, 5.888], [2.205, 9.547, 5.976], [0.645, 10.102, 5.82], [0.906, 2.618, 6.15], [0.977, 9.071, 8.787], [0.717, 1.18, 5.348], [4.506, 4.461, 9.716], [3.995, 2.358, 6.416], [5.842, 6.102, 6.455], [2.51, 2.918, 6.024], [4.596, 0.791, 8.799], [4.692, 0.963, 10.398], [0.59, 2.769, 7.77], [10.373, 3.712, 5.474], [2.72, 9.265, 10.923], [10.183, 8.895, 5.125], [6.99, 0.89, 15.269], [3.003, 1.059, 12.378], [2.59, 4.866, 11.518], [10.955, 5.187, 23.784], [0.957, 4.26, 14.558], [9.078, 5.094, 20.338], [5.74, 6.544, 21.937], [2.206, 1.052, 24.077], [7.455, 8.96, 25.174], [3.951, 3.714, 25.176], [7.455, 10.434, 23.785], [4.048, 6.187, 20.116], [11.033, 2.499, 21.485], [7.454, 2.462, 23.591], [2.232, 1.455, 22.063], [5.585, 1.288, 21.856], [5.703, 2.417, 25.549], [2.205, 2.422, 25.549], [9.118, 3.844, 21.924], [7.466, 2.63, 21.512], [10.954, 3.716, 25.176], [3.956, 10.437, 23.79], [11.04, 7.625, 21.39], [7.452, 3.712, 25.176], [7.388, 3.877, 19.928], [2.205, 7.67, 25.55], [10.958, 8.965, 25.178], [5.63, 10.55, 20.19], [3.955, 2.464, 23.591], [9.104, 9.068, 21.434], [5.704, 1.05, 24.076], [5.702, 6.299, 24.069], [3.578, 6.583, 16.63], [7.458, 7.71, 23.587], [5.64, 3.818, 21.828], [9.2, 2.417, 25.547], [7.595, 1.952, 16.942], [7.051, 9.004, 19.425], [3.856, 2.546, 21.472], [9.206, 7.667, 25.543], [2.204, 6.304, 24.073], [7.396, 7.883, 21.438], [2.201, 4.864, 25.603], [7.441, 6.399, 20.046], [9.92, 1.104, 14.468], [2.189, 3.766, 21.002], [5.703, 4.858, 25.597], [2.43, 5.07, 19.397], [2.23, 6.638, 21.967], [10.961, 2.466, 23.592], [3.955, 8.963, 25.176], [2.216, 9.013, 21.221], [9.372, 4.97, 18.116], [3.745, 1.039, 19.964], [9.301, 1.266, 21.825], [9.203, 4.86, 25.598], [10.726, 9.109, 13.97], [10.957, 10.437, 23.789], [9.237, 6.579, 21.891], [3.939, 5.735, 14.893], [7.454, 5.184, 23.784], [3.964, 7.792, 21.395], [5.828, 1.189, 18.139], [5.706, 7.665, 25.543], [3.953, 7.714, 23.589], [10.965, 7.716, 23.59], [10.929, 9.183, 16.84], [9.203, 6.299, 24.072], [11.007, 6.001, 20.025], [3.951, 5.186, 23.788], [9.204, 1.049, 24.076], [5.707, 10.107, 25.601], [9.203, 10.109, 25.602], [2.207, 10.112, 25.606], [5.788, 5.14, 20.372], [4.275, 9.021, 19.592], [5.693, 1.21, 12.899], [5.043, 5.788, 13.208], [9.52, 2.291, 17.6], [4.442, 3.161, 11.91], [1.329, 3.942, 18.057], [4.41, 2.731, 17.679], [0.701, 6.132, 14.064], [2.332, 10.046, 19.384], [0.8, 2.49, 12.412], [6.381, 8.698, 17.48], [2.7, 10.186, 15.605], [9.656, 10.005, 12.546], [9.231, 6.116, 14.778], [9.77, 3.001, 13.71], [2.622, 0.695, 17.283], [5.735, 9.081, 21.656], [8.142, 7.987, 16.673], [5.68, 9.425, 13.941], [7.442, 1.074, 20.167], [9.255, 9.678, 15.79], [6.192, 3.513, 17.046], [2.261, 7.017, 18.406], [10.816, 7.191, 17.786], [4.421, 3.547, 19.604], [10.725, 8.576, 19.489], [4.38, 0.833, 15.21], [11.253, 0.894, 20.082], [6.562, 4.535, 14.066], [8.366, 3.384, 15.61], [7.526, 5.233, 15.667], [9.282, 10.488, 19.959], [3.744, 8.683, 16.366], [5.554, 6.882, 17.45], [3.652, 4.892, 17.67], [1.517, 6.718, 16.042]]}, "run_times": ["melt and quench of 2 cells with the learned potential PET-MAD, 64 runs (180 atoms): 2,282 to 5,614 s each on 4 vCPUs (AMD EPYC, Intel Xeon).", "r²SCAN relaxation, 125 runs (180 atoms): 620 to 2,383 s each on 16 vCPUs (AMD EPYC, Intel Xeon).", "HSE06 single point, 4 runs (180 atoms): 995 to 1,113 s each on 16 vCPUs (AMD EPYC)."]}